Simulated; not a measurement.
{"formula": "HfNbSi2P2", "space_group": "P4mm", "property": "Bader charges", "method": {"name": "r²SCAN, with Bader's analysis of the density", "program": "our DFT code", "known_error": "In our tests on over 100 crystals, our DFT code's and VASP's mean charges of an element differed by 0.01 e in the median, and by about 0.3 e at most, in perchlorates, where our DFT code's match a calculation with all the electrons."}, "notes": ["Sites are numbered by element in the order of the structure's list, and are given only where an element's atoms differ by 0.05 e or more.", "A Bader charge is not an oxidation state: in a salt it's usually smaller, and in an alloy it also counts how the atoms share the space.", "Our own script averages the atoms' charges, and gives any maximum of the density on a bond between two like atoms of a non-metal or metalloid to those atoms.", "Electrons between the atoms, as in an electride, count as an atom's unless the density has a maximum there.", "The values leave out spin–orbit coupling."], "structure": {"cell": {"a": 3.466, "c": 7.946}, "sites": [["Hf", "1a", 0, 0, 0], ["Nb", "1b", 0.5, 0.5, 0.4623], ["Si", "2c", 0.5, 0, 0.7228], ["P", "1a", 0, 0, 0.3408], ["P", "1b", 0.5, 0.5, 0.125]], "relaxed_in": "r²SCAN", "starting_structure": "a calculated one from the Open Quantum Materials Database"}, "values": {"mean_charges_e": {"Hf": 1.7, "Nb": 1.32, "Si": -0.49, "P": -1.02}, "charges_of_unlike_sites_e": {"P1": -0.93, "P2": -1.11}, "mean_basin_volumes_Å3": {"Hf": 12.6, "Nb": 13.1, "Si": 16.1, "P": 18.8}}, "ground_state": {"method": "r²SCAN", "program": "our DFT code", "energy_above_hull_meV_per_atom": 78, "magnetic_order": "none"}, "run_times": {"this_property": ["Our DFT code, r²SCAN single point with Bader charges (6 atoms, 968 k-points): 21 s on 4 vCPUs (AMD EPYC)."]}}